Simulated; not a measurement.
{"step": "MoO2Cl2* → MoOCl2* + O*", "covered_by": "Cl*, 9 in the cell, or 8.0 a nm²", "face": "Mo(110)", "about": "Part of a network of reactions for the thermal atomic layer deposition of Mo on itself. The slab was cut from the crystal at rev-vdW-DF2's lattice (a = 3.149 Å), and is 6.7 Å thick, with its lowest 50% of atoms held. In rev-vdW-DF2's tests of this slab with Cl, CO and an adatom, a finer k-mesh than the energies' moved an energy of adsorption by up to 0.03 eV (1.5%), a wider cell (where the site was the same) by 0.02 eV (0.8%), and more held layers by 0.02 eV (0.9%), where the percentages are of those energies' mean size. ", "method": "Plane-wave PAW DFT in our DFT code. rev-vdW-DF2 made the structures and vibrations, from starts that learned potentials proposed, and r²SCAN+rVV10, optB88-vdW and RPBE are single points on those structures. optB88-vdW is close kin to rev-vdW-DF2, so their agreement shows little. RPBE has no dispersion, so it binds large fragments too weakly, to the slab and to each other. A star marks what is adsorbed. Energies are electronic, with no zero-point energy unless they say so. PET-MAD ran with D3 dispersion. The slab is Mo64, with its lowest 32 atoms held, in a cell of 1.12 nm² by 25 Å, with a dipole correction. Its k-mesh is 2×2 shifted for structures and 3×3 for energies, which are extrapolated from a Gaussian smearing of 0.2 eV. Each energy had a search for lower electronic states. rev-vdW-DF2's also tested for a magnet, and the other methods have spin only where it found one. In a bond or a structure the slab's atoms are marked (s) and the layer's (l), and z is from the slab's highest atom under the layer alone. Atoms count as bonded within 1.22 times the sum of their covalent radii plus 0.1 Å, and hollows of different stacking aren't told apart. Wavenumbers are with the slab held still, so by the reduced mass the stretch of a bond to one of its atoms is too low, by up to about half where that atom is much the lighter. The layer is held still too, so the stretch of a heavy atom's bond to one of its light atoms can be several times too low. The layer's copies are spectators, and whatever the equation names is added to them. Every structure has that same count, which stay whole on the slab but are arranged anew, and its energy is taken against the layer alone, as its own search arranged it, which needn't be the lowest way. What is added can squeeze the spectators into the rest of a small cell, which can cost more than on a wide face at this coverage. Only a metal atom that is added, bare or in a complex, may bond to spectators, and not if one of its ligands is their like. Any other bond to one counts as another species, and so as another step. Whether such a layer would form, or last at a process's temperature, isn't tested here. Each reactant and product is at its lowest found, in a cell of its own with the whole layer. But MoO2Cl2* was sought by landing the free molecule, so a lower form may lie behind a barrier. A path may pass through such a form, and the values still count from the given one.", "the_layer_alone_in_rev-vdW-DF2": {"copies_by_their_bonds": {"Cl to 3 Mo": 8, "Cl to 4 Mo": 1}}, "search": "The learned potential PET-MAD began 18 scans and 40 guesses with the bonds half made, tried tops in 64 further arrangements of the spectators, and refined the lowest. DFT tried 1 of its lowest paths, and a lower one may exist. Moves between sites, of the spectators too, are taken to be faster than the step.", "known_errors": ["Against 15 barriers of small molecules on Ru, Rh, Ir and NiAl, derived from measurements (three are those of functionals that match molecular beams, one of them RPBE), the mean absolute error was 0.41 eV (46% of the mean size) in rev-vdW-DF2, 0.50 (55%) in r²SCAN+rVV10, 0.35 (39%) in optB88-vdW and 0.16 (18%) in RPBE. On average rev-vdW-DF2 put the 7 from the gas 0.56 eV (77%) too low, the 5 splittings on the surface 0.29 eV (31%) too low and the 3 recombinations 0.28 eV (22%) too high. In rev-vdW-DF2, 29 differences between them of over 0.2 eV (0.87 on average) were 58% off, and 86% had the right sign. So rev-vdW-DF2 missed our pass mark (0.2 eV and 25%, with differences under 50% off and 85% right in sign). RPBE met it. Trends between faces are barely tested. No measured case had a halogen, a precursor or a large ligand, or was on Mo or a silicide.", "In all 26 whole reactions that were checked against tabulated enthalpies (of metal halides, carbonyls and RuO₄), all four methods put the way from the gaseous precursor to the film too far uphill, by a mean 1.6 to 1.9 eV a molecule (47% to 57% of the mean size). Their spread doesn't show this error, and how it's shared among the steps is unknown.", "That check is of clean faces. Among spectators only two values were checked, water's binding among O on Ru and CO's barrier to burning among O on Rh (with 0.44 of a layer, against the measured 0.5), and the mean absolute error was 0.18 eV (20% of the mean size) in rev-vdW-DF2, 0.33 (37%) in r²SCAN+rVV10, 0.18 (21%) in optB88-vdW and 0.27 (30%) in RPBE. These are too few for a pass.", "A lower arrangement may exist. A fragment that is no step's reactant has seldom had such a start.", "Of 161 random states and tops on covered faces, a search twice as long from another seed found one lower by over 0.1 eV for 29 (18%), by 1.12 eV at most, and only a higher one for 25. It found one for 1 of the 2 that had none.", "In 14 random cases with no spin in the narrower cells, VASP's r²SCAN+rVV10 gave the saddles' heights over their two ends within 0.008 eV of this program's on average (1.0% of their mean size), and 0.04 eV at worst."], "outcome": "The top is a saddle that was converged on DFT's forces, with a negative curvature along its mode. DFT relaxations from its two sides gave the structures before and after it. Those could stop at 0.05 eV/Å, so either may be a shelf and no true minimum.", "top_above_the_reactants_eV": {"covered": {"rev-vdW-DF2": 0.78, "r²SCAN+rVV10": 0.93, "optB88-vdW": 0.71, "RPBE": 0.59, "range": "0.34 eV, 45% of their mean size (0.22 eV without RPBE)"}, "clean": {"rev-vdW-DF2": 0.29, "r²SCAN+rVV10": 0.36, "optB88-vdW": 0.23, "RPBE": 0.07}}, "top_above_the_free_molecule_eV": {"covered": {"rev-vdW-DF2": -0.74, "r²SCAN+rVV10": -1.08, "optB88-vdW": -0.67, "RPBE": 1.85, "range": "2.93 eV, 270% of their mean size (0.41 eV without RPBE)", "signs": "differ, but only by RPBE's"}, "clean": {"rev-vdW-DF2": -4.7, "r²SCAN+rVV10": -5.21, "optB88-vdW": -4.72, "RPBE": -2.8}}, "rise_of_the_top_from_the_clean_face_eV": {"rev-vdW-DF2": 3.96, "r²SCAN+rVV10": 4.13, "optB88-vdW": 4.05, "RPBE": 4.66, "range": "0.70 eV, 17% of their mean size (0.17 eV without RPBE)", "signs": "agree"}, "entrance": {"about": "A rough estimate of what it costs to get through the layer. PET-MAD pressed the molecule through the layer onto the slab and lifted it off in several ways, and DFT relaxed only the highest point of the lowest one or two, with the height of its centre held and springs that keep its bonds from stretching far, which can raise it. A point whose layer then moved by over 0.8 Å is passed over, so the easiest way in may be lower. It lay 2.2 Å from the slab. That is no saddle, it includes any rearranging of the layer, and the factor has no entropy. In rev-vdW-DF2 it takes 1.0 eV/Å to hold it there, so it's on a steep slope, and the top lies elsewhere. The layer moved by up to 0.5 Å in that relaxation, so a point further in may lie higher.", "above_the_free_molecule_eV": {"rev-vdW-DF2": 0.12, "r²SCAN+rVV10": -0.01, "optB88-vdW": -0.11, "RPBE": 1.36, "range": "1.47 eV, 368% of their mean size (0.23 eV without RPBE)", "signs": "differ"}, "°C": [200, 300, 400], "log10_Boltzmann_factor": {"rev-vdW-DF2": [-1.2, -1.0, -0.9], "r²SCAN+rVV10": [0.0, 0.0, 0.0], "optB88-vdW": [0.0, 0.0, 0.0], "RPBE": [-14.5, -12.0, -10.2], "range": [14.5, 12.0, 10.2], "range_without_RPBE": [1.2, 1.0, 0.9]}}, "rates": {"about": "By transition-state theory, at kT/h over the highest in free energy of the top and the two sides, with no tunnelling, diffusion or count of equivalent paths. Where two fragments meet, a constant is per site, and is to be multiplied by both coverages. The adsorbate's atoms vibrate harmonically on a rigid slab, with imaginary modes and those under 50 cm⁻¹ raised to that, which understates the entropy of what is loosely bound. They leave out the layer's own vibrations and the entropy of its arrangements. The products apart have no energy here, so no rise to them is counted.", "°C": [200, 300, 400], "forward": {"rev-vdW-DF2_zero_point_change_to_the_top_eV": -0.01, "rev-vdW-DF2_prefactor_over_the_top_at_300_°C_per_s": "3.9e+12", "log10_rate_constant_per_s": {"rev-vdW-DF2": [4.3, 5.8, 6.8], "r²SCAN+rVV10": [2.8, 4.5, 5.7], "optB88-vdW": [5.1, 6.4, 7.3], "RPBE": [6.4, 7.5, 8.3], "range": [3.6, 3.0, 2.6], "range_without_RPBE": [2.3, 1.9, 1.6]}}, "from_the_gas": {"about": "Of an ideal gas that is trapped at every collision, and then either leaves or takes this step, on 15 sites a nm². It assumes a free way to where the path begins, which may be a ready hole in the layer, so the real chance may be orders of magnitude lower, as by the entrance's factor.", "collisions_per_site_and_s_at_10_Pa": [5700.0, 5200.0, 4800.0], "log10_chance_per_collision_if_the_way_in_is_free": {"rev-vdW-DF2": [0.0, -0.3, -0.9], "r²SCAN+rVV10": [0.0, 0.0, 0.0], "optB88-vdW": [-0.1, -0.8, -1.4], "RPBE": [-26.4, -22.8, -20.3], "range": [26.4, 22.8, 20.3], "range_without_RPBE": [0.1, 0.8, 1.4]}}}, "in_rev-vdW-DF2": {"apart": {"MoO2Cl2*": "Mo to 4 Mo; Cl to 2 Mo; O to 3 Mo (×2)"}, "along_the_path": {"before": {"eV_against_the_top_on_the_structures_mesh": -0.5, "parting_Mo1–O5_Å": 1.95, "bonded": "Mo to 4 Mo; O to 3 Mo; O to 2 Mo"}, "top": {"eV_against_the_top_on_the_structures_mesh": 0.0, "parting_Mo1–O5_Å": 2.86, "bonded": "Mo to 3 Mo; O to 3 Mo (×2)"}, "after": {"eV_against_the_top_on_the_structures_mesh": -0.04, "parting_Mo1–O5_Å": 3.18, "bonded": "Mo to 3 Mo; O to 3 Mo (×2)"}}, "at_the_top": {"bonds_to_the_slab_Å": {"Mo1–Mo(s)": [2.41, 2.6, 3.2], "O4–Mo(s)": [2.08, 2.08, 2.1], "O5–Mo(s)": [1.98, 1.99, 2.07]}, "own_bonds_Å": {"Mo1–Cl2": 2.29, "Mo1–Cl3": 2.31, "Mo1–O4": 2.14}, "bader_charge_e": -2.04, "bader_charges_e": {"Mo1": 1.1, "Cl2": -0.51, "Cl3": -0.5, "O4": -1.09, "O5": -1.03}, "work_function_eV": {"the_layer_alone": 4.59, "with_it": 5.39}, "wavenumbers_cm-1": "39 59 78 106 141 162 194 322 345 367 416 432 479 513 546", "to_the_nearest_spectators_Å": ["O5–Cl(l) 2.69", "O5–Cl(l) 2.71", "O4–Cl(l) 3.08"], "structure_Å": "Mo1 0.00 0.00 1.82; Cl2 0.34 -1.75 3.26; Cl3 0.91 1.55 3.27; O4 -1.17 1.59 0.99; O5 -2.00 -1.82 0.89; Mo(s) -1.78 -0.09 -0.07; Mo(s) 1.12 -0.07 -0.32; Mo(s) 0.29 2.44 -0.23; Mo(s) -2.51 2.52 -0.34; Mo(s) -3.50 -2.57 -0.33; Mo(s) -0.70 -2.71 -0.31; Cl(l) -1.28 -4.29 1.69; Cl(l) -3.69 0.00 1.97; Cl(l) -3.71 3.18 1.70"}}, "notes": ["In RPBE the reactant lies above the free molecule at this structure, so barriers and rates from that state mean little there."], "doubts": ["Some of these results are doubtful; see the notes after them."], "notes_on_the_results": {"doubts": ["On PET-MAD 51 of 64 starts of MoO2Cl2* on the clean face broke up, so it may split as it lands. Its state is only the lowest that stayed whole.", "On a rigid slab the saddle has no imaginary mode, so its lowest one is left out of the rates."]}, "run_times": ["a search for a fragment's layers with the learned potential PET-MAD (80 atoms): 1,005 s on 16 vCPUs (AMD EPYC).", "anneals by molecular dynamics, and relaxations with a learned potential, and not DFT (73 atoms): 76 s on one shared H100.", "relaxations with a learned potential, and not DFT (73 atoms): 2 s on one shared H100.", "rev-vdW-DF2 relaxation of a slab in our DFT code, 5 runs (73 atoms): 45 to 137 s each on 16 vCPUs (AMD EPYC).", "rev-vdW-DF2 single point on a slab in our DFT code, with a search for lower electronic states, 4 runs (73 to 78 atoms): 20 to 614 s each on 16 vCPUs (AMD EPYC).", "a search for a fragment's poses with the learned potential PET-MAD (69 atoms): 303 s on 16 vCPUs (AMD EPYC).", "a search for a step's saddles with the learned potential PET-MAD, 3 runs (69 to 78 atoms): 516 to 1,798 s each on 16 vCPUs (AMD EPYC).", "a search for a fragment's poses among spectators with the learned potential PET-MAD (78 atoms): 363 s on 16 vCPUs (AMD EPYC).", "rev-vdW-DF2 search for a saddle and its ends in our DFT code, with the learned potential PET-MAD choosing the steps (78 atoms): 783 s on 16 vCPUs (AMD EPYC).", "r²SCAN+rVV10 single point on a slab in our DFT code, with a search for lower electronic states, 2 runs (73 to 78 atoms): 122 to 268 s each on 16 vCPUs (AMD EPYC).", "optB88-vdW single point on a slab in our DFT code, with a search for lower electronic states, 2 runs (73 to 78 atoms): 48 to 103 s each on 16 vCPUs (AMD EPYC).", "RPBE single point on a slab in our DFT code, with a search for lower electronic states, 2 runs (73 to 78 atoms): 36 to 87 s each on 16 vCPUs (AMD EPYC).", "rev-vdW-DF2 force constants of an adsorbate by finite differences in our DFT code (78 atoms): 683 s on 16 vCPUs (AMD EPYC)."]}